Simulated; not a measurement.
{"formula": "CsZnTiOF5", "space_group": "Imma", "property": "refractive index and optical absorption", "method": {"name": "r²SCAN by independent particles, moved to HSE06's gap, without excitons, local fields, phonons or spin–orbit coupling", "program": "dft", "known_error": "In our tests on 54 crystals with direct gaps over 1.2 eV, it missed the refractive index measured below the gap by 3% on average, while Abbe numbers were about a quarter too high, and absorption near the edge was often only half the measured."}, "notes": ["The onsets share the error of HSE06's gap. In our tests on 35 oxides of early transition metals to which it gave over 4 eV, HSE06's gap was always wider than the measured one, mostly an edge of absorption, by 1.0 eV on average.", "Coordinates of k are in the reciprocal axes of the conventional cell.", "The remaining notes are on the crystal's structure and ground state.", "In a wide-gap oxide of Ti, V, Nb, Ta, Mo or W, the gap in r²SCAN is typically 0 to 15% below the measured edge of absorption, by our tests."], "structure": {"cell": {"a": 7.232, "b": 7.329, "c": 10.487}, "sites": [["Cs", "4e", 0, 0.25, 0.6168], ["Zn", "4a", 0, 0, 0], ["Ti", "4c", 0.25, 0.25, 0.25], ["O", "4e", 0, 0.25, 0.29], ["F", "4e", 0, 0.25, 0.929], ["F", "16j", 0.2099, 0.0625, 0.1234]], "relaxed_in": "r²SCAN", "starting_structure": "a calculated one from the Materials Project"}, "values": {"refractive_index_at_long_wavelengths": 1.66, "electronic_permittivity": 2.76, "refractive_index_at_589_nm": 1.69, "refractive_index_at_589_nm_by_polarisation": {"along a": 1.88, "along b": 1.59, "along c": 1.6}, "birefringence_at_long_wavelengths": 0.247, "birefringence_at_589_nm": 0.288, "abbe_number": 30, "onset_of_direct_absorption_at_1_per_μm_eV": 4.93, "onset_above_band_gap_eV": 0.0, "onset_of_direct_absorption_at_10_per_μm_eV": 5.03, "direct_absorption_at_589_nm_per_μm": 0, "efficiency_of_an_ideal_solar_cell_0.5_μm_thick_by_direct_absorption_percent": 0.0}, "ground_state": {"method": "r²SCAN", "program": "dft", "energy_above_hull_meV_per_atom": 22, "magnetic_order": "none"}, "notes_on_the_results": {"notes": ["Every transition is moved up by 1.28 eV, which makes the least direct gap 4.93 eV, as in HSE06. That is also its band gap.", "The transition across r²SCAN's least direct gap, at the zone-boundary point k = (0, 0, 1), is allowed: its Kane energy 2|p|²/m is 1.33 eV, as a mean over polarisations (3.8 along a, 0.16 along b and 0.00 along c). That is summed over the 2 transitions within about 0.03 eV of the lowest.", "The polarisations' onsets lie close together: their spread, from where one reaches 1 per μm to where all do, is 0.07 eV.", "Up to 12 eV, the mean ε₂, smoothed by 0.1 eV, has 5 peaks, of which the lowest in energy and the most prominent are 4.2 at 5.3 eV, 1.9 at 6.4 eV, 1.9 at 7.9 eV and 2.0 at 9.9 eV."]}, "run_times": {"this_property": ["HSE06 single point with band energies (18 atoms, 3×3×3 k-mesh, bands at 9 k-points): 23 s on 16 vCPUs (AMD EPYC).", "r²SCAN single point with independent-particle optics (18 atoms, 72 k-points, 36-point k-mesh for the optics, 142 bands, k·p interpolation between the k-points): 1.7 min on 4 vCPUs (Intel Xeon).", "r²SCAN single point with independent-particle optics (18 atoms, 72 k-points, 1 k-point for the optics, 43 empty bands): 30 s on 4 vCPUs (Intel Xeon).", "Together these used 15 vCPU-minutes."]}}